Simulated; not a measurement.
{"formula": "ScCo4In", "space_group": "P6_3mc", "property": "plasma frequency and Fermi velocity", "method": {"name": "r²SCAN", "program": "The DFT code and BoltzTraP2 26.3.1", "known_error": "In our tests on 28 metals, its plasma frequencies missed the measured ones by 13% in the median and were mostly too high, most of all in the magnets Fe and FeSn, at 1.7 and 2.6 times the measured."}, "notes": ["BoltzTraP2 interpolated the bands from 6240 irreducible k-points. The sums over the Fermi surface are at 300 K, without spin–orbit coupling. The plasma frequency is Drude's, unscreened. All electrons are taken to have one mean free path λ, which isn't calculated. Correlations that make electrons heavier are left out.", "These are the figures of the magnetic order that is given, and can change much with that order.", "The remaining notes are on the crystal's structure and ground state.", "r²SCAN puts the magnetic metals Cr, Fe and Co too low in energy beside many of their compounds, so one that has been made can seem unstable, most of all where that element is among its competing phases.", "r²SCAN can give a metal moments that are too large, or that the real one lacks, and can choose the wrong order."], "structure": {"cell": {"a": 4.893, "c": 15.984}, "sites": [["Sc", "2a", 0, 0, 0], ["Sc", "2b", "1/3", "2/3", 0.2498], ["Co", "2b", "1/3", "2/3", 0.7177], ["Co", "2b", "1/3", "2/3", 0.9668], ["Co", "6c", 0.1647, 0.8353, 0.8425], ["Co", "6c", 0.4987, 0.5013, 0.0923], ["In", "2a", 0, 0, 0.1872], ["In", "2b", "1/3", "2/3", 0.4369]], "relaxed_in": "r²SCAN", "starting_structure": "a calculated one from the Open Quantum Materials Database"}, "values": {"plasma_frequency_eV": 3.12, "rms_fermi_velocity_1e5_m_per_s": 2.28, "resistivity_times_mean_free_path_1e-16_ohm_m2": 13.6, "lowest_plasma_frequency_eV": 2.76, "highest_plasma_frequency_eV": 3.29, "resistivity_times_mean_free_path_along_best_axis_1e-16_ohm_m2": 12.0, "resistivity_times_mean_free_path_along_worst_axis_1e-16_ohm_m2": 18.8, "spin_polarisation_of_current_percent": 34}, "ground_state": {"method": "r²SCAN", "program": "dft", "energy_above_hull_meV_per_atom": 6, "magnetic_order": "ferromagnetic"}, "notes_on_the_results": {"notes": ["The plasma frequency is 3.29 eV in the ab plane and 2.76 along c, with a root mean square of 3.12.", "The resistivity times λ is 12.0 × 10⁻¹⁶ Ω m² in the ab plane and 18.8 along c, with a harmonic mean of 13.6.", "The mean plasma frequency is 2.56 eV for the majority spin and 1.79 eV for the minority spin, which add in squares. In these sums the two spins have 0.24 and 0.75 states per eV and atom, with root-mean-square velocities of 3.78 and 1.50 × 10⁵ m/s. With one relaxation time, the current's spin polarisation is 34%, in favour of the majority spin."]}, "run_times": {"this_property": ["r²SCAN single point with band energies, 61 runs (24 atoms, 400 k-points, spin-polarised): from 99 s (bands at 28 k-points) to 8.2 min (bands at 223 k-points) on 16 vCPUs (Intel Xeon), summing to 5.3 h.", "BoltzTraP2, band interpolation and Boltzmann transport, 6 runs (24 atoms, 31 bands): from 5 s (28 irreducible k-points) to 67 s (2,349 irreducible k-points) on 4 vCPUs (Intel Xeon), summing to 1.9 min.", "BoltzTraP2, band interpolation and Boltzmann transport (24 atoms, 31 bands, 6,240 irreducible k-points): 5.1 min on 32 vCPUs (Intel Xeon).", "Together these used 87 vCPU-hours."]}}